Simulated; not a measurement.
{"formula": "FeBO3", "space_group": "R-3c", "property": "relaxed structure and ground state", "method": {"name": "vdW-DF-cx", "program": "VASP 6.6.1", "in_general": "The crystal is relaxed with density functional theory in VASP, a plane-wave PAW code, using vdW-DF-cx, a nonlocal van der Waals functional, with spin. DFT starts from a learned potential's guess (PET-MAD or PET-OMat) where that lies near the starting structure, and from the starting structure too where the guess goes far. A few collinear magnetic orders are tried wherever a moment survives, and the relaxation keeps the starting symmetry unless such an order lowers it. All this is at 0 K, for perfectly ordered crystals, without zero-point energy, spin–orbit coupling or a Hubbard U. VASP gives the energies, forces and stresses, and our own optimiser moves the atoms and the cell, with the stress corrected for the finite cutoff.", "caveats": ["This functional's exchange is a GGA's, which makes a magnetic insulator's gap far too narrow, or closes it. In our test rev-vdW-DF2 gave NiCl₂ 1.0 eV, where HSE06 gave 4.2."]}, "notes": ["This functional's exchange is a GGA's, which makes a magnetic insulator's gap far too narrow, or closes it. In our test rev-vdW-DF2 gave NiCl₂ 1.0 eV, where HSE06 gave 4.2."], "structure": {"cell": {"a": 4.629, "c": 14.367}, "sites": [["Fe", "6b", 0, 0, 0], ["B", "6a", 0, 0, 0.25], ["O", "18e", 0.2995, 0, 0.25]], "relaxed_in": "vdW-DF-cx", "starting_structure": "a measured one from the Crystallography Open Database", "before_relaxation": {"space_group": "R-3c", "cell": {"a": 4.626, "c": 14.493}, "sites": [["Fe", "6b", 0, 0, 0], ["B", "6a", 0, 0, 0.25], ["O", "18e", 0.2981, 0, 0.25]]}}, "values": {"volume_Å3_per_atom": 8.89, "density_g_per_cm3": 4.29, "formation_energy_eV_per_atom": -1.874, "band_gap_eV": 0.77, "least_direct_gap_eV": 0.77, "magnetic_order": "antiferromagnetic", "net_spin_moment_μB_per_formula_unit": 0.0, "largest_atomic_spin_moment_μB": 3.67}, "measured": ["Measured at an unlisted temperature: a = 4.626 Å and c = 14.493 Å (Diehl, Solid State Communications, 1975; COD 1511131). The relaxed volume is 0.7% smaller. In the measured cell, the relaxed fractional coordinates put every atom within 0.01 Å of its measured place."], "notes_on_the_results": {"notes": ["Relaxed FeBO₃: space group R-3c, 10 atoms in the primitive cell, 8.89 Å³ per atom, 4.29 g/cm³", "Neighbours: Fe has 6 O at 2.02 Å [FeO₆ octahedron]. B has 3 O at 1.39 Å. O has 1 B at 1.39 Å and 2 Fe at 2.02 Å. The shortest Fe–Fe distance is 3.59 Å.", "Formation energy: −1.874 eV per atom, from ferromagnetic bcc Fe (space group Im-3m), α-rhombohedral B (space group R-3m) and O₂ molecules.", "Magnetism: antiferromagnetic, with no net moment. Spins are opposed in all of the Fe–Fe pairs at 3.59 Å and in none at 4.63 Å. The spins form alternating (001) layers, 2.4 Å apart. The moments within atomic spheres, whose radii are about 0.4 of each atom's shortest bond and so grow with it, are Fe ±3.67 μB.", "This is the lowest state found from seven collinear starts. On the structure relaxed from parallel spins, rougher runs with fewer k-points give the states these energies in meV per Fe, by the share of Fe–Fe pairs that are opposed: this order (all at 3.61 Å and none at 4.66 Å), −268; 2/3 at 3.61 Å and 2/3 at 4.66 Å, −192; half at 3.61 Å and 2/3 at 4.66 Å, −171; half at 3.61 Å and none at 4.66 Å, −156; parallel, 0. With each relaxed and with the full k-points, this state lies 281 meV per Fe below parallel spins. The list leaves out further states, from −131 up. In the list, the state at 0 is a metal.", "Band gap (vdW-DF-cx): 0.77 eV, direct, at the zone-boundary point k = (0.5, 0, 0.5). Here k is in the reciprocal axes of the conventional cell."]}, "run_times": {"this_calculation": ["VASP, vdW-DF-cx single point, 7 runs (10 atoms): from 29 s (196 k-points, light settings) to 2.4 min (675 k-points, spin-polarised) on 16 vCPUs, summing to 8.7 min.", "VASP, vdW-DF-cx single point, 4 runs (20 atoms, spin-polarised, light settings): from 88 s (98 k-points) to 2.9 min (100 k-points) on 32 vCPUs, summing to 8.9 min.", "The learned potential PET-OMat, finite-difference Hessian to precondition DFT's relaxation, 6 runs (10 atoms): 7 to 8 s each on 4 vCPUs (Intel Xeon), summing to 44 s.", "VASP, vdW-DF-cx relaxation, 6 runs (10 atoms): from 2.0 min (245 k-points, 3 steps) to 5.9 min (675 k-points, spin-polarised, 3 steps) on 16 vCPUs, summing to 21 min.", "VASP, vdW-DF-cx single point with band energies (10 atoms, 245 k-points, bands at 281 k-points, spin-polarised): 4.9 min on 16 vCPUs (Intel Xeon).", "Together these used 14 vCPU-hours."]}}